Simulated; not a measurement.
{"material": "amorphous In₆₄Zn₂₃W₁₃ oxide", "family": "amorphous oxide semiconductors", "design": {"base": "In", "second": "Zn", "second_percent": 23, "third": "W", "third_percent": 13, "fourth": null, "fourth_percent": 0}, "nominal_atomic_percent": {"In": 24.81, "O": 61.24, "W": 5.04, "Zn": 8.91}, "method": "One cell of this glass, which learned potentials quenched from the melt and DFT then relaxed. One cell's values scatter about the glass's. Springs kept the hot anions from pairing. So fast a quench leaves more disorder than a real glass has, and the composition may really crystallise or unmix. VASP then calculated the cells in r²SCAN+rVV10 at one k-point, without spin. A cell counts as relaxed if no force is over 0.15 eV/Å. A learned potential proposes how the ions follow a strain or a field, and directions in which it slides are pinned. That can leave one cell's modulus a fifth too high. The moduli are Voigt's averages, an upper bound. Neighbours are counted within 1.32 times the cation's usual distance to its three nearest anions, and their means are over the cations. The mean bond length averages each kind of bond's median. The formation energy is from the elements' crystals and molecules, whose runs had their own cutoff and k-meshes, with no correction. The electrons' responses are plain r²SCAN's. ε∞ is from our DFT code, by perturbation theory on a 3×3×3 mesh, with the cells as VASP had relaxed them. The ions' part of κ is VASP's, with Born charges from a finite field at one k-point. The spectrum is VASP's, of independent electrons on a 3×3×3 mesh, with the empty bands raised by HSE06's shift. Tauc's line is fitted where α is 30,000 to 200,000 per cm, and no gap is given where it ends well below the cells' lowest transitions. The index is at 633 nm, from our DFT code's ε∞, with that spectrum's dispersion.", "check_against_measurements": {"summary": "Against measurements on dense films and bulk glasses of oxides and oxynitrides, this method's mean error, and its root-mean-square error in a change, were: density 1% low and 5% (45 cases); Young's modulus 18% low and 21% (29 cases); index 1% high and 3% (34 cases); dielectric constant κ 3% low and 37% (76 cases); Tauc gap 13% low and 23% (31 cases, and 1 with no value). Over amorphous materials of all sorts, they were 1% high and 2% for 50 bond lengths, and 1% high and 13% for 53 coordination numbers. No formation energy or thermal conductivity was compared. Those cases had ε∞ from VASP's finite field at one k-point, so the index and κ with our DFT code's ε∞ haven't been compared with measurements.", "properties": {"density": {"bar": "met", "least_change_taken_as_resolved": "12%"}, "Young's modulus": {"bar": "missed, with an error in a change of 21% (23% among films), against a bar of 11% and 64% for predicting no change", "least_change_taken_as_resolved": "26%"}, "refractive index": {"bar": "missed, with an error in a change of 4.1% among films, against a bar of 3.5% and 19% for predicting no change", "least_change_taken_as_resolved": "7%"}, "dielectric constant κ": {"bar": "missed, with an error in a change of 37% (45% among films), against a bar of 15% and 90% for predicting no change", "least_change_taken_as_resolved": "57%"}, "mean bond length": {"bar": "missed, with an error in a change of 2.7% among films, against a bar of 2% and 22% for predicting no change", "least_change_taken_as_resolved": "4%"}, "mean coordination number": {"bar": "missed, with an error in a change of 13% (15% among films), against a bar of 10% and 69% for predicting no change", "least_change_taken_as_resolved": "17%"}}}, "atoms_in_the_cell": {"In": 26, "O": 63, "W": 5, "Zn": 9}, "density_g_per_cm3": 6.861, "youngs_modulus_gpa": 108.904, "mean_coordination": 5.45, "mean_bond_length_angstrom": 2.099, "formation_energy_ev_per_atom": -1.832, "static_dielectric_constant": 16.196, "refractive_index": 2.169, "tauc_gap_ev": 2.893, "bulk_modulus_gpa": 100.383, "shear_modulus_gpa": 41.277, "electronic_dielectric_constant": 4.46, "hse06_gap_between_levels_at_gamma_ev": 2.779, "failures": [], "structure_from_the_learned_potential": {"cubic_cell_side_angstrom": 11.075, "positions_angstrom": {"In": [[4.631, 1.694, 1.225], [3.077, 0.462, 6.181], [3.273, 3.334, 3.495], [9.727, 2.791, 0.7], [4.728, 9.498, 3.602], [0.067, 4.675, 2.987], [9.55, 4.829, 8.725], [10.254, 8.39, 3.35], [7.12, 3.525, 2.447], [4.825, 5.161, 10.883], [2.264, 5.806, 8.034], [8.247, 4.959, 5.596], [7.706, 7.653, 7.588], [4.805, 6.596, 5.407], [7.275, 8.105, 10.717], [3.849, 2.456, 9.133], [7.001, 2.6, 10.255], [9.415, 10.995, 9.805], [7.414, 10.83, 1.802], [10.839, 7.719, 9.214], [11.009, 6.605, 5.739], [2.264, 8.517, 6.118], [6.079, 1.78, 4.797], [1.994, 10.418, 9.507], [1.687, 5.327, 11.069], [5.795, 10.901, 8.847]], "O": [[1.479, 7.113, 1.144], [7.467, 0.873, 6.16], [8.132, 10.001, 0.024], [0.452, 3.917, 0.927], [6.88, 5.65, 2.353], [7.176, 3.564, 4.569], [6.543, 6.138, 6.647], [3.211, 3.984, 7.931], [8.96, 7.433, 1.871], [8.072, 3.808, 7.462], [4.429, 0.901, 7.752], [3.18, 6.333, 9.875], [6.489, 8.361, 1.584], [2.19, 10.814, 0.73], [0.313, 5.743, 9.51], [0.246, 9.766, 2.288], [3.308, 8.733, 2.271], [3.772, 9.72, 5.44], [3.763, 7.212, 7.166], [9.316, 3.581, 2.613], [9.361, 6.314, 7.114], [9.78, 10.957, 4.975], [5.843, 3.594, 0.744], [1.718, 10.29, 7.308], [5.247, 2.52, 2.998], [11.011, 1.37, 2.338], [9.991, 2.353, 5.611], [2.025, 0.082, 3.904], [2.035, 1.446, 9.581], [0.137, 8.71, 5.339], [10.641, 1.466, 10.507], [8.408, 6.822, 4.396], [5.977, 6.622, 9.931], [4.323, 4.703, 4.814], [8.791, 7.433, 9.423], [5.225, 10.773, 1.807], [8.237, 9.39, 3.429], [10.261, 4.748, 5.028], [0.412, 6.7, 3.534], [7.811, 1.764, 0.988], [4.006, 2.056, 5.233], [1.009, 7.453, 7.518], [10.122, 0.52, 7.86], [7.632, 0.992, 8.997], [6.143, 10.655, 4.555], [6.39, 8.922, 8.739], [5.145, 1.217, 10.374], [5.885, 7.76, 4.051], [4.125, 6.3, 1.646], [1.35, 5.002, 6.251], [2.946, 7.232, 4.357], [8.108, 9.188, 6.263], [1.535, 1.97, 6.571], [3.124, 3.722, 10.869], [10.902, 3.49, 7.821], [5.583, 3.762, 9.201], [3.877, 9.51, 9.84], [1.199, 3.189, 4.249], [2.654, 1.91, 1.96], [8.666, 3.935, 10.348], [0.077, 9.622, 9.796], [2.243, 5.01, 2.671], [7.913, 0.952, 3.506]], "W": [[8.02, 10.503, 5.045], [0.444, 3.294, 5.965], [1.275, 0.15, 2.317], [7.416, 7.245, 2.854], [2.678, 6.88, 2.502]], "Zn": [[3.767, 3.679, 6.254], [10.947, 10.44, 6.492], [4.528, 7.75, 9.04], [3.942, 9.669, 0.69], [8.659, 1.865, 7.326], [1.662, 2.373, 0.291], [6.369, 4.772, 7.931], [0.345, 1.824, 8.667], [9.595, 1.875, 3.75]]}}, "structure_relaxed_by_dft": {"cubic_cell_side_angstrom": 11.001, "positions_angstrom": {"In": [[4.538, 1.661, 1.2], [3.06, 0.464, 6.231], [3.207, 3.322, 3.48], [9.667, 2.813, 0.675], [4.435, 9.677, 3.646], [0.041, 4.645, 2.963], [9.502, 4.895, 8.685], [10.001, 8.317, 3.293], [7.065, 3.468, 2.457], [4.834, 5.113, 10.811], [2.223, 5.734, 8.02], [8.158, 4.947, 5.577], [7.752, 7.655, 7.485], [4.736, 6.624, 5.336], [7.455, 7.904, 10.663], [3.862, 2.411, 9.067], [6.963, 2.622, 10.136], [9.401, 10.942, 9.767], [7.369, 10.829, 1.739], [10.948, 7.659, 9.376], [10.965, 6.585, 5.671], [2.227, 8.469, 6.167], [5.949, 1.855, 4.844], [2.104, 10.288, 9.54], [1.772, 5.211, 0.063], [5.82, 10.778, 8.83]], "O": [[1.403, 7.079, 1.05], [7.412, 0.921, 6.134], [8.116, 9.903, 0.011], [0.465, 3.868, 0.953], [6.636, 5.602, 2.472], [7.076, 3.578, 4.563], [6.501, 6.195, 6.534], [2.992, 3.843, 7.903], [8.625, 7.432, 1.626], [7.992, 3.868, 7.483], [4.502, 0.876, 7.695], [3.238, 6.248, 9.829], [6.165, 8.167, 1.3], [2.104, 10.761, 0.705], [0.402, 5.648, 9.492], [0.289, 9.616, 2.382], [3.261, 8.697, 2.2], [3.84, 9.606, 5.628], [3.737, 7.104, 7.147], [9.234, 3.553, 2.601], [9.285, 6.285, 6.95], [9.678, 10.914, 4.869], [5.871, 3.588, 0.736], [1.714, 10.209, 7.35], [5.167, 2.494, 2.975], [10.99, 1.278, 2.398], [9.824, 2.39, 5.605], [2.356, 10.928, 3.813], [2.08, 1.374, 9.469], [0.108, 8.682, 5.317], [10.644, 1.497, 10.44], [8.326, 6.848, 4.195], [6.104, 6.422, 9.697], [4.279, 4.718, 4.763], [8.903, 7.242, 9.319], [5.221, 10.697, 1.811], [8.045, 9.365, 3.297], [10.17, 4.737, 4.97], [0.328, 6.705, 3.429], [7.813, 1.748, 0.918], [3.9, 2.098, 5.254], [0.981, 7.39, 7.529], [10.051, 0.494, 7.806], [7.627, 0.993, 8.944], [6.011, 10.681, 4.55], [6.488, 8.829, 8.7], [5.17, 1.189, 10.316], [5.704, 7.855, 3.912], [4.009, 6.275, 1.598], [1.347, 4.984, 6.166], [2.832, 7.255, 4.338], [8.048, 9.157, 6.12], [1.414, 1.865, 6.48], [3.168, 3.594, 10.87], [10.834, 3.502, 7.785], [5.508, 3.742, 9.083], [4.002, 9.364, 9.814], [1.15, 3.141, 4.213], [2.59, 1.874, 1.976], [8.608, 3.982, 10.297], [0.138, 9.583, 9.838], [2.182, 5.016, 2.676], [7.816, 1.019, 3.466]], "W": [[7.886, 10.529, 4.963], [0.391, 3.281, 5.932], [1.341, 0.067, 2.325], [7.149, 7.249, 2.795], [2.567, 6.908, 2.463]], "Zn": [[3.707, 3.785, 6.247], [10.811, 10.329, 6.45], [4.616, 7.644, 8.915], [4.471, 9.165, 0.703], [8.594, 1.911, 7.326], [1.588, 2.239, 0.262], [6.37, 5.004, 8.055], [0.422, 1.765, 8.53], [9.573, 1.824, 3.73]]}}, "run_times": ["melt and quench on the learned potential PET-MAD-S 1.6, 6 runs (98 to 103 atoms): 2,505 to 5,281 s each on 16 vCPUs (AMD EPYC, Intel Xeon).", "r²SCAN response to a field in our DFT code, 4 runs (98 to 103 atoms): 30 to 40 s each on one H100."]}